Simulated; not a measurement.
{"formula": "C15H22AlNO", "space_group": "P-1", "property": "spin–orbit splittings at the band edges", "method": {"name": "r²SCAN with spin–orbit coupling", "program": "dft", "known_error": "In our tests on 11 semiconductors with no atom heavier than tellurium, r²SCAN's split-off energies were typically 5% under the measured ones (in Carrier and Wei, arXiv:cond-mat/0403409), while its gaps are usually too narrow, and its spin splittings have had only one test against measurement (Sakano et al., arXiv:1205.3005)."}, "notes": ["The bands, and so the gap, were made self-consistent with spin–orbit coupling, with no atom moved.", "The crystal has an inversion, which with time reversal keeps every level twofold, so no band's spins are split.", "Coordinates of k are in the reciprocal axes of the conventional cell.", "The remaining notes are on the crystal's structure and ground state.", "In a crystal of molecules, the gap in r²SCAN+rVV10 was typically 35 to 45% narrower than by G₀W₀ in our tests."], "structure": {"cell": {"a": 7.658, "b": 7.877, "c": 12.502, "alpha": 71.16, "beta": 86.02, "gamma": 82.74}, "sites": [["N", "2i", 0.2462, 0.4795, 0.4999], ["H", "2i", -0.0241, 0.7443, 0.8422], ["H", "2i", 0.0582, 0.0185, 0.2016], ["H", "2i", 0.0348, 0.2089, 0.5589], ["H", "2i", 0.0665, 0.8714, 0.7118], ["H", "2i", 0.0671, 0.3987, 0.9318], ["H", "2i", 0.1125, 0.1312, 0.4436], ["H", "2i", 0.0991, 0.2712, 0.7333], ["H", "2i", 0.1599, 0.3662, 0.2728], ["H", "2i", 0.1813, 0.5501, 0.7413], ["H", "2i", 0.21, 0.1051, 0.0374], ["H", "2i", 0.2338, 0.789, 0.5637], ["H", "2i", 0.255, 0.1178, 0.5524], ["H", "2i", 0.2697, 0.4598, 0.9616], ["H", "2i", 0.3286, 0.2331, 0.7029], ["H", "2i", 0.3445, 0.8501, 0.2894], ["H", "2i", 0.3987, 0.4547, 0.7789], ["H", "2i", 0.4207, 0.1647, 0.9749], ["H", "2i", 0.4128, 0.8633, 0.4701], ["H", "2i", 0.4394, 0.6579, 0.5845], ["H", "2i", 0.4095, 0.1196, 0.1773], ["H", "2i", 0.4784, 0.8518, 0.7124], ["H", "2i", 0.5265, 0.6693, 0.8352], ["Al", "2i", 0.2554, 0.8722, 0.876], ["C", "2i", 0.0396, 0.8667, 0.7999], ["C", "2i", 0.1465, 0.2001, 0.5009], ["C", "2i", 0.1978, 0.4483, 0.3201], ["C", "2i", 0.1977, 0.3842, 0.4376], ["C", "2i", 0.21, 0.3816, 0.9188], ["C", "2i", 0.2309, 0.2647, 0.7631], ["C", "2i", 0.2502, 0.6196, 0.2636], ["C", "2i", 0.2504, 0.6926, 0.144], ["C", "2i", 0.2497, 0.759, 0.041], ["C", "2i", 0.2604, 0.4309, 0.7928], ["C", "2i", 0.2789, 0.1843, 0.9626], ["C", "2i", 0.2986, 0.6426, 0.4466], ["C", "2i", 0.3026, 0.7173, 0.3295], ["C", "2i", 0.3502, 0.7444, 0.5198], ["C", "2i", 0.4836, 0.8145, 0.8047], ["O", "2i", 0.2469, 0.1159, 0.8705]], "relaxed_in": "r²SCAN+rVV10", "starting_structure": "a measured one from the Crystallography Open Database"}, "values": {"r²SCAN_gap_without_the_coupling_eV": 3.24, "r²SCAN_gap_with_the_coupling_eV": 3.24, "valence_top_at": "Γ", "conduction_bottom_at": "zone-boundary point k = (0, 0, 0.5)", "valence_spin_splitting_meV": 0, "valence_spin_splitting_coefficient_α_eV_Å": 0, "conduction_spin_splitting_meV": 0, "conduction_spin_splitting_coefficient_α_eV_Å": 0}, "ground_state": {"method": "r²SCAN+rVV10", "program": "dft", "energy_above_hull_meV_per_atom": 244, "magnetic_order": "none"}, "notes_on_the_results": {"notes": ["Without the coupling, neither edge is a threefold level that lies clear of the other bands, so no split-off energy is given.", "The remaining notes are on the crystal's structure and ground state.", "Its volume ends 7% smaller than in the measured structure from which it began. The calculation leaves out thermal and zero-point expansion."]}, "run_times": {"this_property": ["r²SCAN single point, 2 runs (80 atoms): 10 s (18 k-points) and 21 s (72 k-points) on 16 vCPUs (AMD EPYC).", "r²SCAN single point with band energies, 3 runs (80 atoms, 18 k-points): from 15 s to 46 s (both of those: bands at 30 k-points) on 16 vCPUs, summing to 86 s.", "r²SCAN+SOC single point with band energies (80 atoms, 18 k-points, with a search for the band edges over many further k-points): 33 s on 16 vCPUs (AMD EPYC).", "Together these used 40 vCPU-minutes."]}}